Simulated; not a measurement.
{"formula": "C4H12CaO10", "space_group": "P-1", "property": "surface energy and band edges", "of": {"face": "(-1 1 2)", "termination": "half a plane of H, with H (out of HO) at 0.27 Å, HO at 0.45 Å, half a plane of H at 0.77 Å, O at 0.89 Å, O (out of HO) at 1.26 Å, HO at 1.37 Å, half a plane of H at 1.48 Å and C at 1.63 Å beneath it as cut"}, "method": {"name": "r²SCAN+rVV10 on a slab", "program": "dft"}, "notes": ["The cut isn't flat, but goes round some atoms.", "The cut breaks 3.5 Ca–O (2.41 to 2.49 Å) bonds per nm², besides 8.7 H···O (1.69 to 1.82 Å) hydrogen bonds, for the two new faces together.", "The slab is bare and stoichiometric. A learned potential (PET-OMat) chose its cut and starting positions, from which r²SCAN+rVV10 relaxed it.", "The remaining notes are on the crystal's structure and ground state.", "The gap in r²SCAN+rVV10 is typically 20 to 30% too narrow, by our tests."], "caution": "Some of these results are doubtful; see the notes after them.", "values": {"surface_energy_J_per_m2": null, "ionisation_energy_eV": null, "electron_affinity_eV": null}, "structure": {"cell": {"a": 6.097, "b": 8.205, "c": 10.229, "alpha": 94.67, "beta": 105.09, "gamma": 108.43}, "sites": [["Ca", "2i", 0.1491, 0.3026, 0.2263], ["H", "2i", 0.0217, 0.2542, 0.7937], ["H", "2i", 0.1827, 0.5112, 0.9313], ["H", "2i", 0.1804, 0.9419, 0.045], ["H", "2i", 0.2122, 0.8629, 0.6338], ["H", "2i", 0.2542, 0.7834, 0.0328], ["H", "2i", 0.2306, 0.0195, 0.4097], ["H", "2i", 0.2825, 1.008, 0.7668], ["H", "2i", 0.2636, 0.2613, 0.6283], ["H", "2i", 0.3315, 0.5265, 0.5684], ["H", "2i", 0.3881, 0.1937, 0.0352], ["H", "2i", 0.4726, 0.1715, 0.4435], ["H", "2i", 0.5122, 0.1589, 0.178], ["C", "2i", 0.0778, 0.369, 0.746], ["C", "2i", 0.1222, 0.6522, 0.3856], ["C", "2i", 0.3108, 0.3745, 0.7087], ["C", "2i", 0.488, 0.3566, 0.837], ["O", "2i", 0.1113, 0.8168, 0.004], ["O", "2i", 0.1185, 0.5232, 0.8348], ["O", "2i", 0.1834, 0.5222, 0.4091], ["O", "2i", 0.2168, 0.8818, 0.7303], ["O", "2i", 0.2129, 0.7997, 0.4636], ["O", "2i", 0.2978, 0.1417, 0.4013], ["O", "2i", 0.3272, 0.5137, 0.1003], ["O", "2i", 0.3541, 0.152, 0.1175], ["O", "2i", 0.416, 0.5319, 0.6668], ["O", "2i", 0.4336, 0.2099, 0.8752]], "relaxed_in": "r²SCAN+rVV10", "starting_structure": "a measured one from the Crystallography Open Database", "slab": {"atoms": 162, "thickness_A": 12.0, "surface_cell": {"a": 8.54, "b": 13.72, "gamma": 80.3}}}, "ground_state": {"method": "r²SCAN+rVV10", "program": "dft", "energy_above_hull_meV_per_atom": 71, "magnetic_order": "none"}, "notes_on_the_results": {"notes": ["More than 3.5 Å below the face, neighbouring atoms move 0.5 Å against each other as the slab relaxes, so it may no longer be a piece of this crystal. So its figures are unreliable, and none is given as a value.", "The remaining notes are on the crystal's structure and ground state.", "Its volume ends 5% smaller than in the measured structure from which it began. The calculation leaves out thermal and zero-point expansion."], "on_the_method": {"known_error": "None applies, since it gives no value."}}, "run_times": {"this_property": ["The learned potential PET-OMat, first guess at the structure, which DFT may not use (54 atoms): 24 s on 4 vCPUs (AMD EPYC).", "The learned potential PET-OMat, screening and relaxations of candidate slabs, 4 runs: from 3.5 min (at most 128 atoms, 1 face) to 16 min (at most 200 atoms, 5 faces) on 16 vCPUs (Intel Xeon), summing to 37 min.", "r²SCAN+rVV10 relaxation in a fixed cell, 7 runs (cell with vacuum): from 28 s (108 atoms, 6 k-points, 8 steps) to 2.2 min (162 atoms, 4 k-points, 8 steps) on 16 vCPUs, summing to 5.8 min.", "r²SCAN+rVV10 single point, 13 runs: from 8 s (54 atoms, 32 k-points) to 64 s (162 atoms, 8 k-points, cell with vacuum) on 16 vCPUs, summing to 5.8 min.", "r²SCAN+rVV10 single point with band energies, 5 runs: from 8 s (54 atoms, 18 k-points, bands at 1 k-point) to 68 s (162 atoms, 8 k-points, bands at 17 k-points, cell with vacuum) on 16 vCPUs, summing to 3.4 min.", "HSE06 single point with band energies (54 atoms, 12 k-points, bands at 2 k-points): 15 s on 16 vCPUs (AMD EPYC).", "HSE06 single point, 3 runs (108 atoms, 4 k-points, cell with vacuum): 41 to 92 s each on 16 vCPUs, summing to 3.3 min.", "Together these used 15 vCPU-hours.", "These runs were for 4 cuts of its faces together."]}}